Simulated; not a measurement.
{"formula": "K2NaMnO4", "space_group": "Fddd", "property": "altermagnetism and spin splitting", "method": {"name": "r²SCAN+U (U = 1.7 eV on Mn)", "program": "dft", "known_error": "Its classing of a given order agreed with a second analysis for all 137 antiferromagnets in our tests, and r²SCAN overstated the largest splitting by 40% in the one metal that we set against photoemission (Yang et al., arXiv:2405.12575)."}, "notes": ["These values belong to the calculated collinear order, which may well not be the real one, and another order would have others.", "The remaining notes are on the crystal's structure and ground state.", "In our tests on oxides, the gap in r²SCAN with a U missed measured ones by 0.5 eV on average, and was about as often too wide as too narrow.", "r²SCAN+U can choose the wrong magnetic order, or give one to a crystal that really has none."], "caution": "The crystal's structure or ground state is in some doubt; see the notes after the results.", "structure": {"origin_choice": 2, "cell": {"a": 10.355, "b": 11.293, "c": 17.022}, "sites": [["K", "16e", 0.3052, 0.125, 0.125], ["K", "16g", 0.125, 0.125, 0.5148], ["Na", "16g", 0.125, 0.125, 0.283], ["Mn", "16f", 0.125, 0.3819, 0.125], ["O", "32h", 0.0066, 0.03, 0.3811], ["O", "32h", 0.1157, 0.2947, 0.2058]], "relaxed_in": "r²SCAN+U (U = 1.7 eV on Mn)", "starting_structure": "a calculated one from the Materials Project"}, "values": {"is_altermagnet": true, "largest_spin_moment_within_a_sphere_μB": 1.54, "wave_type": "d", "mean_splitting_in_the_top_1_eV_of_filled_states_eV": 0.018, "mean_splitting_in_the_bottom_1_eV_of_empty_states_eV": 0.017, "largest_splitting_in_those_filled_states_eV": 0.068, "is_clearly_below_other_sorts_of_order": false, "best_other_order_less_best_altermagnet_meV_per_magnetic_atom": 0.1}, "ground_state": {"method": "r²SCAN+U", "program": "dft", "energy_above_hull_meV_per_atom": 0, "magnetic_order": "antiferromagnetic", "kind_of_order_is_decided_in_this_method": false}, "notes_on_the_results": {"notes": ["In the calculated order, spins are opposed in all of the Mn–Mn pairs at 5.18 Å and in all at 5.49 Å. The real crystal's pattern can be another.", "It is an altermagnet, of d-wave type. No translation or inversion takes one spin's atoms to the other's, but a twofold rotation does. So the two spins' bands are split, with a sign that changes across two surfaces through Γ. Of the orders that were searched, the best that isn't an altermagnet lies within 0.5 meV per Mn of it, which is too close to rank. An order that alternates from cell to cell is no altermagnet. For each of the 4 distinct ways to double the cell, the one that is most like this order was also run, with no atom moved from this order's own relaxed structure. The lowest of those, which alternates across the (001) planes, lies within 0.5 meV per Mn of it, which is too close to rank. The energy that is given for the best other order counts the lowest of the doubled cells too.", "The splittings leave out spin–orbit coupling, and are between each band and the same band of the other spin at its k-point. A mean splitting is over a mesh of 251 k-points that is skewed to keep off the planes where symmetry allows no splitting. The largest splitting found in the top 1 eV of the filled states is 0.068 eV, between −0.22 and −0.16 eV from the valence top, at a point near k = (0.5, 0, 0.5). Bands are paired in order of energy, which understates a splitting where they cross. Here k is in the reciprocal axes of the conventional cell.", "The remaining notes are on the crystal's structure and ground state.", "The magnetic order is undecided, since the lowest states are too close to rank with confidence.", "The gap depends on the order: in r²SCAN+U and on the same k-points, another state, with a net moment of 2.0 μB per formula unit, has a gap that is 0.32 eV narrower."]}, "run_times": {"this_property": ["r²SCAN+U single point with band energies (32 atoms, 96 k-points, bands at 125 k-points, spin-polarised): 91 s on 16 vCPUs (AMD EPYC).", "r²SCAN+U single point, 5 runs (spin-polarised): from 26 s (32 atoms, 4×4×4 k-mesh) to 71 s (64 atoms, 32 k-points) on 16 vCPUs (AMD EPYC), summing to 4.1 min.", "Together these used 90 vCPU-minutes."]}}